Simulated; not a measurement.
{"formula": "Sc3CoZn", "space_group": "Fmmm", "property": "plasma frequency and Fermi velocity", "method": {"name": "r²SCAN", "program": "The DFT code and BoltzTraP2 26.3.1", "known_error": "In our tests on 28 metals, its plasma frequencies missed the measured ones by 13% in the median and were mostly too high, most of all in the magnets Fe and FeSn, at 1.7 and 2.6 times the measured."}, "notes": ["BoltzTraP2 interpolated the bands from 1785 irreducible k-points. The sums over the Fermi surface are at 300 K, without spin–orbit coupling. The plasma frequency is Drude's, unscreened. All electrons are taken to have one mean free path λ, which isn't calculated. Correlations that make electrons heavier are left out.", "These are the figures of the magnetic order that is given, and can change much with that order.", "The remaining notes are on the crystal's structure and ground state.", "r²SCAN puts the magnetic metals Cr, Fe and Co too low in energy beside many of their compounds, so one that has been made can seem unstable, most of all where that element is among its competing phases."], "caution": "The crystal's structure or ground state is in some doubt; see the notes after the results.", "structure": {"cell": {"a": 5.789, "b": 8.571, "c": 14.935}, "sites": [["Sc", "8i", 0, 0, 0.1989], ["Sc", "16m", 0, 0.1897, 0.394], ["Co", "8f", 0.25, 0.25, 0.25], ["Zn", "8g", 0.2018, 0, 0]], "relaxed_in": "r²SCAN", "starting_structure": "a calculated one from the Alexandria database"}, "values": {"plasma_frequency_eV": 2.21, "rms_fermi_velocity_1e5_m_per_s": 2.46, "resistivity_times_mean_free_path_1e-16_ohm_m2": 27.0, "lowest_plasma_frequency_eV": 1.63, "highest_plasma_frequency_eV": 2.97, "resistivity_times_mean_free_path_along_best_axis_1e-16_ohm_m2": 16.7, "resistivity_times_mean_free_path_along_worst_axis_1e-16_ohm_m2": 43.7}, "ground_state": {"method": "r²SCAN", "program": "dft", "energy_above_hull_meV_per_atom": 66, "magnetic_order": "antiferromagnetic"}, "notes_on_the_results": {"notes": ["The plasma frequency is 2.97 eV along a, 1.78 along b and 1.63 along c, with a root mean square of 2.21. On their own k-mesh, these sums have 0.57 states per eV and atom at the Fermi level.", "The resistivity times λ is 16.7 × 10⁻¹⁶ Ω m² along a, 35.2 along b and 43.7 along c, with a harmonic mean of 27.0.", "The remaining notes are on the crystal's structure and ground state.", "DFT often gives a metal weak moments that the real one lacks, so this one's may not be real."]}, "run_times": {"this_property": ["r²SCAN single point with band energies, 13 runs (20 atoms, 240 k-points, spin-polarised): from 89 s (bands at 45 k-points) to 3.5 min (bands at 446 k-points) on 16 vCPUs, summing to 31 min.", "BoltzTraP2, band interpolation and Boltzmann transport, 5 runs (20 atoms, 24 bands): from 3 s (45 irreducible k-points) to 17 s (1,785 irreducible k-points) on 4 vCPUs (AMD EPYC), summing to 35 s.", "Together these used 8.3 vCPU-hours."]}}